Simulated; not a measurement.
{"formula": "Ba5Sb3O", "space_group": "I4/mcm", "property": "relaxed structure and formation energy", "method": {"name": "r²SCAN+rVV10", "program": "dft", "known_error": "On compounds with a large volume per atom in our tests, it missed measured formation enthalpies by 0.06 eV per atom and volumes by 1.7% on average. Its competing phases and elements may have used any of our builds. Put on one zero, their energies agreed within 0.13 meV per atom in nine of ten, but about one magnetic run in fifty ended in another state."}, "notes": ["A learned potential took the relaxation's first steps, and DFT finished it. No distortion of lower symmetry was looked for, except any that an order of spins or orbitals brings, so the crystal may be unstable against one.", "The values with spin–orbit coupling rest on a further run, with no atom moved and the spins started along c. All the others leave it out.", "The hull is built from a list of measured and predicted phases of these elements, in the same method. Most of those were relaxed by a learned potential and then loosely by DFT, which in a few left the potential's cell as it was.", "A label such as Ba1 counts that element's sites, in the structure's order.", "The formation energy is relative to bcc Ba, rhombohedral Sb and O₂ molecules.", "Our list of phases has no other structure of this formula, so none was compared.", "Its gap is called direct or indirect in the zone of the magnetic cell, which is twice as large as the crystal's primitive cell and folds its bands.", "r²SCAN+rVV10 can choose the wrong magnetic order, or give one to a crystal that really has none."], "caution": "Some of these results are doubtful; see the notes after them.", "values": {"formation_energy_eV_per_atom": -1.67, "energy_above_hull_meV_per_atom": 15, "cohesive_energy_eV_per_atom": 4.15, "band_gap_eV": 0.39, "gap_is_direct": false, "least_direct_gap_eV": 0.41, "density_g_per_cm3": 5.35, "volume_Å3_per_atom": 36.81, "magnetic_order": "antiferromagnetic", "kind_of_order_is_decided_in_this_method": true, "net_moment_μB_per_formula_unit": 0.0, "formation_energy_with_spin_orbit_eV_per_atom": -1.673, "band_gap_with_spin_orbit_eV": 0.35, "dimensions_of_bonding": 3, "is_polar": false, "nearest_neighbours_Å": {"Ba–O": 2.5, "Sb–Sb": 3.5, "Ba–Sb": 3.56}, "neighbours": {"Ba1": "6 Sb (4 at 3.56 and 2 at 3.96 Å) and 8 Ba at 4.23 Å", "Ba2": "1 O at 2.50 Å, 5 Sb (2 at 3.58, 1 at 3.66 and 2 at 3.80 Å) and 6 Ba at 3.95 to 4.23 Å", "Sb1": "10 Ba (8 at 3.80 and 2 at 3.96 Å)", "Sb2": "1 Sb at 3.50 Å and 8 Ba (2 at 3.56, 4 at 3.58 and 2 at 3.66 Å)", "O": "4 Ba at 2.50 Å [OBa₄ tetrahedron, angles 104 to 112°]"}, "lowest_mixture_of_other_formulas": [{"formula": "Ba4Sb2O", "space_group": "I4mm", "share_of_atoms": 0.583, "formation_energy_eV_per_atom": -1.814, "structure_is_by_analogy": true}, {"formula": "Ba5Sb4", "space_group": "Cmce", "share_of_atoms": 0.25, "formation_energy_eV_per_atom": -1.316, "structure_is_from": "the Materials Project"}, {"formula": "Ba3Sb2O", "space_group": "Pbam", "share_of_atoms": 0.167, "formation_energy_eV_per_atom": -1.786, "structure_is_from": "the Materials Project"}], "energy_above_that_mixture_meV_per_atom": 15}, "structure": {"cell": {"a": 9.148, "c": 15.835}, "sites": [["Ba", "4c", 0, 0, 0], ["Ba", "16l", 0.1528, 0.6528, 0.1529], ["Sb", "4a", 0, 0, 0.25], ["Sb", "8h", 0.3648, 0.8648, 0], ["O", "4b", 0, 0.5, 0.25]], "relaxed_in": "r²SCAN+rVV10", "before_relaxation": {"source": "a calculated one from the Open Quantum Materials Database", "space_group": "I4/mcm", "cell": {"a": 9.189, "c": 16.152}, "sites": [["Ba", "4c", 0, 0, 0], ["Ba", "16l", 0.1537, 0.6537, 0.1523], ["Sb", "4a", 0, 0, 0.25], ["Sb", "8h", 0.3663, 0.8663, 0], ["O", "4b", 0, 0.5, 0.25]]}}, "notes_on_the_results": {"notes": ["The relaxed crystal is itself among the listed phases, one from OQMD.", "Spin–orbit coupling changes the gap by at most a third, and on average narrows the direct gaps by under a third of the least one, so the bands are taken not to be inverted by it. Its band edges weren't searched for again with spin–orbit coupling, so its gap with that may be too wide.", "In r²SCAN+rVV10, a gap as narrow as this crystal's is often half the real one, or less."]}, "run_times": {"relaxation_and_ground_state": ["The learned potential PET-MAD, first guess at the structure, which DFT may not use (18 atoms): 17 s on 4 vCPUs (AMD EPYC).", "r²SCAN+rVV10 single point (18 atoms, 16 k-points, spin-polarised): 31 s on 4 vCPUs (AMD EPYC).", "r²SCAN+rVV10 single point, 11 runs (light settings): from 9 s (18 atoms, 75 k-points) to 35 s (18 atoms, 75 k-points, spin-polarised) on 16 vCPUs (AMD EPYC), summing to 3.9 min.", "r²SCAN+rVV10 relaxation, 4 runs (spin-polarised): from 26 s (18 atoms, 128 k-points, 2 steps) to 66 s (36 atoms, 64 k-points, 3 steps) on 16 vCPUs (AMD EPYC), summing to 3.2 min.", "r²SCAN+rVV10 single point with band energies, 5 runs (36 atoms, spin-polarised): from 35 s (8 k-points, bands at 10 k-points) to 2.6 min (64 k-points, bands at 49 k-points) on 16 vCPUs (AMD EPYC), summing to 7.9 min.", "r²SCAN+rVV10+SOC single point with band energies (36 atoms, 8 k-points, bands at 10 k-points): 2.2 min on 16 vCPUs (AMD EPYC).", "Together these used 4.6 vCPU-hours."]}}